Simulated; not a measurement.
{"formula": "Ba2AuIn4Sn3", "space_group": "P-4m2", "property": "relaxed structure and formation energy", "method": {"name": "r²SCAN", "program": "dft", "known_error": "On alloys and other crystals with few anions or none in our tests, it missed measured formation enthalpies by 0.05 eV per atom and volumes by 1.5% on average. Its competing phases and elements may have used any of our builds. Put on one zero, their energies agreed within 0.13 meV per atom in nine of ten, but about one magnetic run in fifty ended in another state."}, "notes": ["A learned potential took the relaxation's first steps, and DFT finished it. No distortion of lower symmetry was looked for, except any that an order of spins or orbitals brings, so the crystal may be unstable against one.", "The values with spin–orbit coupling rest on a further run, with no atom moved. All the others leave it out.", "The hull is built from a list of measured and predicted phases of these elements, in the same method. Most of those were relaxed by a learned potential and then loosely by DFT, which in a few left the potential's cell as it was.", "In our tests the cohesive energies of 22 transition metals missed by 0.4 eV per atom on average, and a compound carries its elements' errors in proportion.", "The states at the Fermi level are averaged over about 0.1 eV.", "A label such as In1 counts that element's sites, in the structure's order.", "The formation energy is relative to bcc Ba, fcc Au, tetragonal In and grey Sn.", "Our list of phases has no other structure of this formula, so none was compared.", "r²SCAN puts grey tin, the reference for Sn, about 0.1 eV per atom too far below white tin, the metal (against the real difference in Mehl et al., arXiv:2010.07168). So a metal's formation energy can be about 0.1 eV too high for each Sn atom, as our fit to measured intermetallics also finds, with a wide scatter. That changes its energy above the hull only where elemental Sn is a competing phase."], "values": {"formation_energy_eV_per_atom": -0.483, "energy_above_hull_meV_per_atom": 64, "cohesive_energy_eV_per_atom": 3.17, "band_gap_eV": 0.0, "states_at_fermi_level_per_eV_per_atom": 0.35, "unenhanced_sommerfeld_coefficient_mJ_per_K2_per_mol_of_atoms": 0.83, "density_g_per_cm3": 7.06, "volume_Å3_per_atom": 30.28, "magnetic_order": "none", "formation_energy_with_spin_orbit_eV_per_atom": -0.486, "band_gap_with_spin_orbit_eV": 0.0, "states_at_fermi_level_with_spin_orbit_per_eV_per_atom": 0.33, "dimensions_of_bonding": 3, "is_polar": false, "nearest_neighbours_Å": {"In–Sn": 2.87, "Au–In": 2.89, "Ba–Au": 3.71}, "neighbours": {"Ba": "2 Au at 3.71 Å, 6 Sn (2 at 3.71 and 4 at 3.94 Å) and 9 In (4 at 3.88, 4 at 3.99 and 1 at 4.00 Å) [1 more Sn at 4.57 Å]", "Au": "4 In at 2.89 Å, 4 Sn at 3.64 Å and 4 Ba at 3.71 Å", "In1 and In2": "4 Sn at 2.99 Å, 4 In at 3.64 Å and 4 Ba at 3.99 Å", "In3": "3 Sn (1 at 2.87 and 2 at 2.89 Å), 2 Au at 2.89 Å and 5 Ba (4 at 3.88 and 1 at 4.00 Å)", "Sn1": "4 In at 2.89 Å, 4 Au at 3.64 Å and 4 Ba at 3.71 Å", "Sn2": "5 In (1 at 2.87 and 4 at 2.99 Å) and 4 Ba at 3.94 Å [1 more Ba at 4.57 Å]"}, "lowest_mixture_of_other_formulas": [{"formula": "BaAuIn2Sn", "space_group": "I4mm", "share_of_atoms": 0.5, "formation_energy_eV_per_atom": -0.629, "structure_is_from": "OQMD"}, {"formula": "BaIn4", "space_group": "I4/mmm", "share_of_atoms": 0.25, "formation_energy_eV_per_atom": -0.513, "structure_is_from": "the Materials Project"}, {"formula": "BaSn2", "space_group": "P-3m1", "share_of_atoms": 0.15, "formation_energy_eV_per_atom": -0.696, "structure_is_from": "the Materials Project"}, {"formula": "Sn", "share_of_atoms": 0.1}], "energy_above_that_mixture_meV_per_atom": 64}, "structure": {"cell": {"a": 5.144, "c": 11.444}, "sites": [["Ba", "2g", 0, 0.5, 0.2338], ["Au", "1a", 0, 0, 0], ["In", "1c", 0.5, 0.5, 0.5], ["In", "1d", 0, 0, 0.5], ["In", "2g", 0, 0.5, 0.8847], ["Sn", "1b", 0.5, 0.5, 0], ["Sn", "2g", 0, 0.5, 0.6336]], "relaxed_in": "r²SCAN", "before_relaxation": {"source": "a calculated one from the Alexandria database", "space_group": "P-4m2", "cell": {"a": 5.162, "c": 11.659}, "sites": [["Ba", "2g", 0, 0.5, 0.234], ["Au", "1a", 0, 0, 0], ["In", "1c", 0.5, 0.5, 0.5], ["In", "1d", 0, 0, 0.5], ["In", "2g", 0, 0.5, 0.8837], ["Sn", "1b", 0.5, 0.5, 0], ["Sn", "2g", 0, 0.5, 0.635]]}}, "notes_on_the_results": {"notes": ["No moments survive from a start with parallel spins."]}, "run_times": {"relaxation_and_ground_state": ["The learned potential PET-MAD, first guess at the structure, which DFT may not use (10 atoms): 12 s on 4 vCPUs (Intel Xeon).", "r²SCAN single point, 4 runs (10 atoms): from 17 s (100 k-points, light settings) to 46 s (294 k-points) on 4 vCPUs (Intel Xeon), summing to 1.9 min.", "r²SCAN relaxation (10 atoms, 128 k-points, 5 steps): 21 s on 16 vCPUs (Intel Xeon).", "r²SCAN single point with band energies (10 atoms, 144 k-points, bands at 91 k-points): 11 s on 16 vCPUs (AMD EPYC).", "r²SCAN single point with density of states (10 atoms, 64 k-points, 512-point k-mesh for the density of states): 44 s on 4 vCPUs (Intel Xeon).", "r²SCAN+SOC single point with density of states (10 atoms, 64 k-points, 512-point k-mesh for the density of states): 21 s on 16 vCPUs (AMD EPYC).", "Together these used 26 vCPU-minutes."]}}